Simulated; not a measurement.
{"formula": "Sr2LaSnSe5", "space_group": "Cmc2_1", "property": "Bader charges", "method": {"name": "r²SCAN+rVV10, with Bader's analysis of the density", "program": "our DFT code", "known_error": "In our tests on over 100 crystals, our DFT code's and VASP's mean charges of an element differed by 0.01 e in the median, and by about 0.3 e at most, in perchlorates, where our DFT code's match a calculation with all the electrons."}, "notes": ["Sites are numbered by element in the order of the structure's list, and are given only where an element's atoms differ by 0.05 e or more.", "A Bader charge is not an oxidation state: in a salt it's usually smaller, and in an alloy it also counts how the atoms share the space.", "Our own script averages the atoms' charges, and gives any maximum of the density on a bond between two like atoms of a non-metal or metalloid to those atoms.", "Electrons between the atoms, as in an electride, count as an atom's unless the density has a maximum there.", "The values leave out spin–orbit coupling."], "structure": {"cell": {"a": 4.456, "b": 18.271, "c": 12.816}, "sites": [["Sr", "4a", 0, 0.1116, 0], ["Sr", "4a", 0, 0.1314, 0.3772], ["La", "4a", 0, 0.2134, 0.6713], ["Sn", "4a", 0, 0.465, 0.2296], ["Se", "4a", 0, 0.0489, 0.62], ["Se", "4a", 0, 0.2852, 0.0147], ["Se", "4a", 0, 0.3202, 0.3238], ["Se", "4a", 0, 0.3727, 0.6854], ["Se", "4a", 0, 0.4923, 0.9226]], "relaxed_in": "r²SCAN+rVV10", "starting_structure": "a calculated one from the Alexandria database"}, "values": {"mean_charges_e": {"Sr": 1.54, "La": 1.82, "Sn": 1.02, "Se": -1.18}, "charges_of_unlike_sites_e": {"Se1": -0.9, "Se2": -1.34, "Se3": -1.25, "Se4": -1.35, "Se5": -1.08}, "mean_basin_volumes_Å3": {"Sr": 20.2, "La": 22.1, "Sn": 21.7, "Se": 35.3}}, "ground_state": {"method": "r²SCAN+rVV10", "program": "our DFT code", "energy_above_hull_meV_per_atom": 100, "magnetic_order": "none"}, "run_times": {"this_property": ["Our DFT code, r²SCAN+rVV10 single point with Bader charges (18 atoms, 180 k-points): 33 s on 16 vCPUs (AMD EPYC)."]}}